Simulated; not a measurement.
{"formula": "As2P", "space_group": "Cm", "property": "dielectric response", "method": {"name": "r²SCAN perturbation theory for the field, and r²SCAN+rVV10 finite displacements for the vibrations, at 0 K", "program": "dft", "known_error": "In our tests against measurements, in r²SCAN, electronic permittivities of main-group and closed-shell compounds were typically 4% too high (65 crystals), and static ones under 20 were 4% off (85, mostly measured at room temperature)."}, "notes": ["In our tests on crystals that have gaps under 1.5 eV and no Pb or Bi, the electronic permittivity was up to 40% off.", "The indices and the reflectance, at normal incidence, hold well below the gap and above the vibrations, and the polarisability is by Clausius and Mossotti's relation. A single permittivity is a mean over directions, and the single index and the reflectance follow from the mean electronic permittivity. The principal indices are listed lowest first, and the birefringence is their spread.", "Tensors have x along a and y in the plane of a and b, and a Born tensor is that of the atom at its site's listed position, with a row for each direction of the field. An element's sites are numbered in the structure's order.", "The listed frequencies are harmonic, at Γ and transverse, with each degenerate set given once. Stability away from Γ wasn't calculated.", "The static permittivity is for a cell that keeps its shape, so it leaves out any part from a piezoelectric strain."], "caution": "Some of these results are doubtful; see the notes after them.", "structure": {"cell": {"a": 11.093, "b": 3.514, "c": 8.303, "beta": 121.57}, "sites": [["As", "2a", 0, 0, 0], ["As", "2a", 0.1767, 0, 0.646], ["As", "2a", 0.3685, 0, 0.5766], ["As", "2a", 0.7871, 0, 0.3364], ["P", "2a", 0.5405, 0, 0.2168], ["P", "2a", 0.7522, 0, 0.869]], "relaxed_in": "r²SCAN+rVV10", "starting_structure": "a calculated one from the Alexandria database"}, "values": {"static_permittivity": 12.6, "electronic_permittivity": 12.4, "ionic_permittivity": 0.18, "refractive_index": 3.53, "principal_refractive_indices": [3.127, 3.666, 3.752], "birefringence": 0.625, "reflectance_below_the_gap": 0.311, "electronic_polarisability_Å3_per_formula_unit": 13.0, "static_permittivity_tensor": [[10.4, 0, 1.1], [0, 13.5, 0], [1.1, 0, 13.9]], "electronic_permittivity_tensor": [[10.1, 0, 1.1], [0, 13.4, 0], [1.1, 0, 13.8]], "born_charges_e": [{"site": "As1", "mean": 0.31, "tensor": [[0.11, 0, -0.1], [0, 0.53, 0], [-0.36, 0, 0.28]]}, {"site": "As2", "mean": 0.23, "tensor": [[-0.11, 0, 0.2], [0, 0.47, 0], [-0.12, 0, 0.32]]}, {"site": "As3", "mean": -0.15, "tensor": [[-0.38, 0, 0.38], [0, -0.03, 0], [0.33, 0, -0.03]]}, {"site": "As4", "mean": 0.36, "tensor": [[0.55, 0, -0.11], [0, 0.12, 0], [0.42, 0, 0.4]]}, {"site": "P1", "mean": -0.49, "tensor": [[-0.27, 0, -0.27], [0, -0.59, 0], [-0.4, 0, -0.6]]}, {"site": "P2", "mean": -0.26, "tensor": [[0.1, 0, -0.11], [0, -0.5, 0], [0.13, 0, -0.37]]}], "infrared_active_frequencies_cm-1": [63, 95, 105, 108, 125, 135, 242, 244, 272, 313, 317, 323, 333, 369, 384], "permittivity_that_each_adds": [0.08, 0.0, 0.0, 0.01, 0.01, 0.0, 0.0, 0.0, 0.01, 0.0, 0.03, 0.03, 0.01, 0.0, 0.0], "other_optical_frequencies_cm-1": [], "highest_polar_longitudinal_frequency_cm-1": 384}, "ground_state": {"method": "r²SCAN+rVV10", "program": "dft", "energy_above_hull_meV_per_atom": 41, "magnetic_order": "none"}, "notes_on_the_results": {"notes": ["Light that passes straight through the layers has indices of 3.666 and 3.742, which differ by 0.076. The least direct gap is only 0.41 eV in r²SCAN+rVV10, whose gaps are usually too narrow, so the electronic permittivity and the figures that grow with it may be too large. In our tests r²SCAN's ε∞ was 7% above measurement in GaAs, but 29% in Cu₂O, whose band edge has d states.", "For a field straight across the layers the static permittivity is 10.1. Of the 0.18 that the ions add to the mean permittivity, 0.08 comes from the vibration at 63 cm⁻¹ (kinetic energy 84% As and 16% P), 0.03 from that at 317 cm⁻¹ (73% P and 27% As) and 0.03 from that at 323 cm⁻¹ (74% P and 26% As). The polar vibrations' mean frequency, weighted by what each adds and taken over inverse squares, is 88 cm⁻¹.", "The lowest optical vibration's kinetic energy is 84% As and 16% P, and the highest one's 71% P and 29% As.", "The remaining notes are on the crystal's structure and ground state.", "In r²SCAN+rVV10, a gap as narrow as this crystal's is often half the real one, or less."]}, "run_times": {"this_property": ["r²SCAN+rVV10 finite-difference Γ-point phonons with their ground state (6 atoms, 288 k-points): 2.1 min on 16 vCPUs (Intel Xeon).", "r²SCAN DFPT permittivity and Born charges with their ground state (6 atoms, 288 k-points, further k-points of its own for the field's response): 2.5 min on 16 vCPUs (Intel Xeon).", "Together these used 73 vCPU-minutes."]}}